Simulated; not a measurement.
{"formula": "CsLaP4O12", "space_group": "P2_1", "property": "the band gap in the modified Becke–Johnson potential, a semilocal stand-in for a hybrid", "method": {"name": "the mBJ potential, starting from the crystal as relaxed in r²SCAN", "program": "VASP 6.6.1", "in_general": "Tran and Blaha's potential (2009) is made for gaps. It is self-consistent on the ground state's structure and magnetic order, without spin–orbit coupling. In our tests against measured gaps, it erred by 0.2 eV without bias for 29 common s–p semiconductors, where r²SCAN was 0.55 too low. mBJ averaged 0.7 too low for wide-gap insulators, 0.4 for empty d shells and 1.3 for copper(I). Open d shells can be far off. VASP gives the potential and its levels, and our own scripts find the band edges."}, "structure": {"cell": {"a": 7.262, "b": 9.34, "c": 8.883, "beta": 99.41}, "sites": [["Cs", "2a", 0.173, 0.0025, 0.1777], ["La", "2a", 0.2968, 0.837, 0.6973], ["P", "2a", 0.1479, 0.4621, 0.5441], ["P", "2a", 0.1956, 0.41, 0.2278], ["P", "2a", 0.4158, 0.6111, 0.072], ["P", "2a", 0.4392, 0.2299, 0.6267], ["O", "2a", 0.0038, 0.8674, 0.8161], ["O", "2a", 0.0355, 0.8883, 0.4897], ["O", "2a", 0.1591, 0.5979, 0.6316], ["O", "2a", 0.2281, 0.4917, 0.3893], ["O", "2a", 0.2291, 0.5382, 0.1157], ["O", "2a", 0.2926, 0.3546, 0.6406], ["O", "2a", 0.3445, 0.2999, 0.2312], ["O", "2a", 0.3458, 0.0893, 0.5931], ["O", "2a", 0.3557, 0.6826, 0.924], ["O", "2a", 0.424, 0.783, 0.4676], ["O", "2a", 0.427, 0.0068, 0.9102], ["O", "2a", 0.4559, 0.7346, 0.1984]], "relaxed_in": "r²SCAN", "starting_structure": "a measured one from the Crystallography Open Database"}, "values": {"band_gap_in_mBJ_in_eV": null, "excess_of_the_least_direct_gap_over_the_band_gap_in_mBJ_in_eV": null}, "notes_on_the_results": {"notes": ["Band gap in mBJ, by VASP, on the structure that r²SCAN gave: not settled, since the electrons did not reach self-consistency. VASP's last run ended with a residual of 0.109 in the density, where under 0.02 is needed."]}, "run_times": {"this_calculation": ["VASP, mBJ ground state and band-edge search, with its SCF unconverged (36 atoms, 16 k-points): 44 min on 16 vCPUs (Intel Xeon)."]}}